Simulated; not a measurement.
{"formula": "V2CrNi", "space_group": "P4/mmm", "property": "magnetic ground state among collinear orders", "method": {"name": "r²SCAN", "program": "dft", "known_error": "On metals of V to Ni other than oxides and halides in our tests, it told rightly whether a magnet has a net moment or is an antiferromagnet in 82 of 96, made strong magnets' net moments 14% too large on average, and gave moments to 13 of 22 that have no magnetic order. Its competing phases and elements may have used any of our builds. Put on one zero, their energies agreed within 0.13 meV per atom in nine of ten, but about one magnetic run in fifty ended in another state."}, "notes": ["The moments are spins alone, and a site's is that within a sphere whose radius is about 0.4 of its atom's shortest bond.", "The polarisation is averaged over about 0.1 eV.", "Moments that are too large can reverse the polarisation's sign, as they do in iron.", "r²SCAN puts the magnetic metals Cr, Fe and Co too low in energy beside many of their compounds, so one that has been made can seem unstable, most of all where that element is among its competing phases.", "In our tests r²SCAN made most magnetic metals' net moments too large, a few by over half. A weak moment can be several times too large, and even a large one may not be real."], "caution": "Some of these results are doubtful; see the notes after them.", "structure": {"cell": {"a": 4.093, "c": 2.977}, "sites": [["V", "2e", 0, 0.5, 0.5], ["Cr", "1a", 0, 0, 0], ["Ni", "1c", 0.5, 0.5, 0]], "relaxed_in": "r²SCAN", "starting_structure": "a calculated one from the Alexandria database"}, "values": {"magnetic_order": "ferrimagnetic", "kind_of_order_is_decided_in_this_method": true, "net_moment_μB_per_formula_unit": 1.74, "magnetisation_T": 0.41, "site_moments_μB": {"V": 1.26, "Cr": -1.6, "Ni": 0.56}, "spin_polarisation_at_fermi_level_percent": 42, "list_of_orders": [{"order": "the ground state's order (spins opposed in all of the Cr–V pairs at 2.53 Å, none of the Ni–Ni pairs at 2.98 Å and none at 4.09 Å)", "energy_meV_per_magnetic_atom": 0}, {"order": "spins opposed in all of the Ni–Ni pairs at 2.98 Å and all at 4.09 Å (no moment on V, no moment on Cr and 0.8 μB on Ni)", "energy_meV_per_magnetic_atom": 68}, {"order": "spins opposed in all of the Ni–Ni pairs at 2.98 Å and none at 4.09 Å (no moment on V, 0.1 μB on Cr and 0.4 μB on Ni)", "energy_meV_per_magnetic_atom": 84}]}, "ground_state": {"method": "r²SCAN", "program": "dft", "energy_above_hull_meV_per_atom": 63}, "notes_on_the_results": {"notes": ["By their coarse meshes of k-points, the list's energies can be several meV off.", "Spins are opposed in all of the Cr–V pairs at 2.53 Å and in none of the Ni–V pairs at 2.53 Å.", "This is the lowest state found from 18 collinear starts. The list's distances and energies, per V or Cr or Ni atom, are from rougher runs with fewer k-points, on the structure relaxed from parallel spins. Some spins of a parallel start turned over by themselves, so there is no relaxed parallel state to compare with. The list leaves out the state without moments, which lies at +84."]}}